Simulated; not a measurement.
{"formula": "Zr4N", "space_group": "Pm-3m", "property": "relaxed structure and formation energy", "method": {"name": "r²SCAN", "program": "dft", "known_error": "On compounds other than oxides and halides in our tests, it missed measured formation enthalpies by 0.06 eV per atom and volumes by 1.6% on average. Its competing phases and elements may have used one too. Put on one zero, their energies agreed within 0.13 meV per atom in nine of ten, but about one magnetic run in fifty ended in another state."}, "notes": ["A learned potential took the relaxation's first steps, and DFT finished it. No distortion of lower symmetry was looked for, except any that an order of spins or orbitals brings, so the crystal may be unstable against one.", "The hull is built from a list of measured and predicted phases of these elements, in the same method. Most of those were relaxed by a learned potential and then loosely by DFT, which in a few left the potential's cell as it was.", "In our tests the cohesive energies of 22 transition metals missed by 0.4 eV per atom on average, and a compound carries its elements' errors in proportion.", "The states at the Fermi level are averaged over about 0.1 eV.", "A label such as Zr1 counts that element's sites, in the structure's order.", "The formation energy is relative to ω-Zr (lower in r²SCAN than its usual form) and N₂ molecules."], "values": {"formation_energy_eV_per_atom": -0.787, "energy_above_hull_meV_per_atom": 43, "cohesive_energy_eV_per_atom": 6.3, "band_gap_eV": 0.0, "states_at_fermi_level_per_eV_per_atom": 0.82, "unenhanced_sommerfeld_coefficient_mJ_per_K2_per_mol_of_atoms": 1.92, "density_g_per_cm3": 6.63, "volume_Å3_per_atom": 18.99, "magnetic_order": "none", "dimensions_of_bonding": 3, "is_polar": false, "nearest_neighbours_Å": {"Zr–N": 2.28, "Zr–Zr": 3.23}, "neighbours": {"Zr1": "12 Zr at 3.23 Å [cuboctahedron]", "Zr2": "2 N at 2.28 Å (180° apart) and 12 Zr at 3.23 Å", "N": "6 Zr at 2.28 Å [NZr₆ octahedron]"}, "lowest_mixture_of_other_formulas": [{"formula": "Zr2N", "space_group": "P4_2/mnm", "share_of_atoms": 0.6, "formation_energy_eV_per_atom": -1.38, "structure_is_from": "the Materials Project"}, {"formula": "Zr", "share_of_atoms": 0.4}], "energy_above_that_mixture_meV_per_atom": 41}, "structure": {"cell": {"a": 4.562}, "sites": [["Zr", "1a", 0, 0, 0], ["Zr", "3c", 0, 0.5, 0.5], ["N", "1b", 0.5, 0.5, 0.5]], "relaxed_in": "r²SCAN", "before_relaxation": {"source": "a calculated one from the Alexandria database", "space_group": "Pm-3m", "cell": {"a": 4.577}, "sites": [["Zr", "1a", 0, 0, 0], ["Zr", "3c", 0, 0.5, 0.5], ["N", "1b", 0.5, 0.5, 0.5]]}}, "notes_on_the_results": {"notes": ["The crystal lies 43 meV per atom above another structure of this formula, one from Alexandria in space group Cmce. That structure has a formation energy of −0.830 eV per atom and 19.5 Å³ per atom, and is listed with 10 atoms in its primitive cell. On its own mesh of k-points, that structure's gap is zero in r²SCAN.", "No lower state came from starting with parallel or opposed spins."]}, "run_times": {"relaxation_and_ground_state": ["The learned potential PET-MAD, first guess at the structure, which DFT may not use (5 atoms): 12 s on 4 vCPUs (AMD EPYC).", "r²SCAN single point, 15 runs: from 5 s (5 atoms, 5×5×5 k-mesh, spin-polarised) to 26 s (10 atoms, 216 k-points, spin-polarised, light settings) on 4 vCPUs (AMD EPYC), summing to 2.7 min.", "r²SCAN relaxation (5 atoms, 500 k-points, 4 steps): 7 s on 4 vCPUs (AMD EPYC).", "r²SCAN single point with band energies (5 atoms, 500 k-points, bands at 91 k-points): 7 s on 4 vCPUs (AMD EPYC).", "Together these used 12 vCPU-minutes."]}}